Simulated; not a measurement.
{"formula": "CsNiInCl6", "space_group": "P312", "property": "relaxed structure and formation energy", "method": {"name": "r²SCAN+U+rVV10 (U = 2.4 eV on Ni)", "program": "dft", "known_error": "On oxides and halides with a U in our tests, it missed measured formation enthalpies by 0.03 eV per atom and volumes by 2% on average. Its competing phases and elements may have used any of our builds. Put on one zero, their energies agreed within 0.13 meV per atom in nine of ten, but about one magnetic run in fifty ended in another state."}, "notes": ["A learned potential took the relaxation's first steps, and DFT finished it. No distortion of lower symmetry was looked for, except any that an order of spins or orbitals brings, so the crystal may be unstable against one.", "The hull is built from a list of measured and predicted phases of these elements, in the same method. Most of those were relaxed by a learned potential and then loosely by DFT, which in a few left the potential's cell as it was.", "The energies of the metals with a U, and of O₂, F₂ and Cl₂, each have a shift that is fitted to measured formation enthalpies.", "The formation energy is relative to bcc Cs, Ni's fitted energy, fcc In and Cl₂'s fitted energy.", "Our list of phases has no other structure of this formula, so none was compared.", "In our tests on five chlorides and bromides, the gap in r²SCAN with a U was up to 1.5 eV too narrow.", "r²SCAN+U+rVV10 can choose the wrong magnetic order, or give one to a crystal that really has none."], "caution": "Some of these results are doubtful; see the notes after them.", "structure": {"cell": {"a": 6.364, "c": 7.831}, "sites": [["Cs", "1a", 0, 0, 0], ["Ni", "1d", "1/3", "2/3", 0.5], ["In", "1f", "2/3", "1/3", 0.5], ["Cl", "6l", 0.0128, 0.3709, 0.6798]], "relaxed_in": "r²SCAN+U+rVV10 (U = 2.4 eV on Ni)", "before_relaxation": {"source": "a calculated one from the Alexandria database", "space_group": "P312", "cell": {"a": 6.499, "c": 7.88}, "sites": [["Cs", "1a", 0, 0, 0], ["Ni", "1d", "1/3", "2/3", 0.5], ["In", "1f", "2/3", "1/3", 0.5], ["Cl", "6l", 0.0156, 0.38, 0.6792]]}}, "values": {"formation_energy_eV_per_atom": -1.478, "energy_above_hull_meV_per_atom": 42, "band_gap_eV": 3.58, "gap_is_direct": false, "least_direct_gap_eV": 3.91, "density_g_per_cm3": 3.14, "volume_Å3_per_atom": 30.52, "magnetic_order": "ferromagnetic", "kind_of_order_is_decided_in_this_method": false, "net_moment_μB_per_formula_unit": 2.0, "dimensions_of_bonding": 3, "is_polar": false, "nearest_neighbours_Å": {"Ni–Cl": 2.42, "In–Cl": 2.52, "Cs–Cl": 3.42}, "neighbours": {"Cs": "6 Cl at 3.42 Å", "Ni": "6 Cl at 2.42 Å [NiCl₆ octahedron, angles 86 to 95°]", "In": "6 Cl at 2.52 Å [InCl₆ octahedron, angles 82 to 95°]", "Cl": "1 Ni at 2.42 Å, 1 In at 2.52 Å (Ni–Cl–In 96°) and 1 Cs at 3.42 Å"}, "shortest_distances_of_other_pairs_Å": {"Ni–In": 3.67}, "lowest_mixture_of_other_formulas": [{"formula": "Cs3In2Cl9", "space_group": "R-3c", "share_of_atoms": 0.518, "formation_energy_eV_per_atom": -1.87, "structure_is_from": "the Materials Project"}, {"formula": "NiCl2", "space_group": "R-3m", "share_of_atoms": 0.333, "formation_energy_eV_per_atom": -1.039, "structure_is_from": "the Materials Project"}, {"formula": "InCl3", "space_group": "C2/m", "share_of_atoms": 0.148, "formation_energy_eV_per_atom": -1.377, "structure_is_by_analogy": true}], "energy_above_that_mixture_meV_per_atom": 42}, "notes_on_the_results": {"notes": ["The lowest orders that were compared lie within 1 meV per magnetic atom of each other, so in this method the crystal would order only below about 10 K, if at all, unless other pairs of spins couple more strongly.", "Through its 6 Cl, Ni shares edges with 3 In. Through its 6 Cl, In shares edges with 3 Ni. That count leaves out Cs.", "The magnetic order is undecided, since the lowest states are too close to rank with confidence.", "The gap depends on the order: in r²SCAN+U+rVV10 and on the same k-points, another state, with opposed spins and no net moment, has a gap that is 0.06 eV wider.", "Occupations of the d shells' natural orbitals, out of 1 for each spin, with U = 2.4 eV on Ni: Ni, majority 1.00 × 5 and minority 1.00 × 3, 0.17 × 2.", "The band gap runs from the top of the valence bands at a point near k = (0, 0, 0.16) in the majority spin to the bottom of the conduction bands at a point near k = (0.67, −0.33, 0.17) in the other. The least direct gap within one spin lies at a point near k = (0.61, −0.22, 0.03). Here k is in the reciprocal axes of the conventional cell."]}, "run_times": {"relaxation_and_ground_state": ["The learned potential PET-OMat, first guess at the structure, which DFT may not use (9 atoms): 6 s on 4 vCPUs (AMD EPYC).", "r²SCAN+U+rVV10 single point, 5 runs: from 11 s (9 atoms, 48 k-points, light settings) to 22 s (18 atoms, 32 k-points, spin-polarised, light settings) on 4 vCPUs (Intel Xeon), summing to 86 s.", "r²SCAN+U+rVV10 single point, 4 runs (spin-polarised): from 9 s (18 atoms, 24 k-points, light settings) to 52 s (18 atoms, 90 k-points) on 16 vCPUs (Intel Xeon), summing to 88 s.", "r²SCAN+U+rVV10 relaxation (9 atoms, 48 k-points, spin-polarised, 5 steps): 19 s on 16 vCPUs (Intel Xeon).", "r²SCAN+U+rVV10 single point with band energies, 3 runs (9 atoms, 180 k-points, spin-polarised): from 13 s (bands at 35 k-points) to 24 s (bands at 25 k-points) on 16 vCPUs (Intel Xeon), summing to 55 s.", "Together these used 49 vCPU-minutes."]}}